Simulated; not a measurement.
{"formula": "CaPd3O4", "space_group": "Pm-3n", "property": "relaxed structure and formation energy", "method": {"name": "r²SCAN", "program": "dft", "known_error": "On oxides and halides in our tests, it missed measured formation enthalpies by 0.07 eV per atom and volumes by 1% on average. Its competing phases and elements may have used one too. Put on one zero, their energies agreed within 0.13 meV per atom in nine of ten, but about one magnetic run in fifty ended in another state."}, "notes": ["A learned potential took the relaxation's first steps, and DFT finished it. No distortion of lower symmetry was looked for, except any that an order of spins or orbitals brings, so the crystal may be unstable against one.", "The hull is built from a list of measured and predicted phases of these elements, in the same method. Most of those were relaxed by a learned potential and then loosely by DFT, which in a few left the potential's cell as it was.", "In our tests the cohesive energies of 22 transition metals missed by 0.4 eV per atom on average, and a compound carries its elements' errors in proportion.", "The formation energy is relative to fcc Ca, fcc Pd (ferromagnetic in r²SCAN, unlike the real metal; the moments lower that metal by about 10 meV per Pd atom) and O₂ molecules.", "Our list of phases has no other structure of this formula, so none was compared."], "caution": "Some of these results are doubtful; see the notes after them.", "structure": {"cell": {"a": 5.762}, "sites": [["Ca", "2a", 0, 0, 0], ["Pd", "6c", 0.25, 0, 0.5], ["O", "8e", 0.25, 0.25, 0.25]], "relaxed_in": "r²SCAN", "before_relaxation": {"source": "a measured one from the Crystallography Open Database", "space_group": "Pm-3n", "cell": {"a": 5.747}, "sites": [["Ca", "2a", 0, 0, 0], ["Pd", "6c", 0.25, 0, 0.5], ["O", "8e", 0.25, 0.25, 0.25]]}}, "values": {"formation_energy_eV_per_atom": -1.348, "energy_above_hull_meV_per_atom": 0, "cohesive_energy_eV_per_atom": 4.57, "band_gap_eV": 0.0, "states_at_fermi_level_per_eV_per_atom": 0.13, "unenhanced_sommerfeld_coefficient_mJ_per_K2_per_mol_of_atoms": 0.3, "density_g_per_cm3": 7.35, "volume_Å3_per_atom": 11.95, "magnetic_order": "none", "dimensions_of_bonding": 3, "is_polar": false, "nearest_neighbours_Å": {"Pd–O": 2.04, "Ca–O": 2.49}, "neighbours": {"Ca": "8 O at 2.49 Å [CaO₈ cube]", "Pd": "4 O at 2.04 Å and 2 Pd at 2.88 Å [PdO₄ square]", "O": "3 Pd at 2.04 Å and 2 Ca at 2.49 Å"}, "shortest_distances_of_other_pairs_Å": {"Ca–Pd": 3.22}, "lowest_mixture_of_other_formulas": [{"formula": "PdO", "space_group": "P4_2/mmc", "share_of_atoms": 0.75, "formation_energy_eV_per_atom": -0.586, "structure_is_from": "the Materials Project"}, {"formula": "CaO", "space_group": "Fm-3m", "share_of_atoms": 0.25, "formation_energy_eV_per_atom": -3.219, "structure_is_from": "the Materials Project"}], "energy_above_that_mixture_meV_per_atom": -104}, "measured": ["Measured at an unlisted temperature: a = 5.747 Å (Advances in Chemistry Series 98, 28, 1971; COD 1008075). The relaxed volume is 0.8% larger.", "Measured: band gap 0.25 eV (cubic NaPt3O4-type, ceramic, transport measurements).", "Measured: band gap 0.12 eV (NaPt3O4-type, optical spectroscopy).", "Measured: volume 11.86 Å³/atom (diffraction)."], "notes_on_the_results": {"notes": ["The states at the Fermi level are averaged over about 0.1 eV. Its bands overlap so little that this average may be what gives it most of them, so they and the Sommerfeld coefficient are only rough.", "Through its 8 O, Ca shares edges with 12 Pd, and corners with 8 Ca. Through its 4 O, Pd shares edges with 4 Ca, and corners with 8 Pd (Pd–O–Pd 120°).", "The relaxed crystal is itself among the listed phases, one from the Materials Project, and the Materials Project or the COD lists a sample in its space group.", "No lower state came from starting with parallel or opposed spins.", "It has no gap, as the valence and conduction bands overlap, by at least 0.11 eV.", "Its bands, in r²SCAN, touch or overlap only slightly, and that functional can close a real gap."]}, "run_times": {"relaxation_and_ground_state": ["r²SCAN single point, 9 runs (16 atoms): from 4 s (5×5×5 k-mesh, light settings) to 22 s (5×5×5 k-mesh, spin-polarised, light settings) on 4 vCPUs (AMD EPYC), summing to 94 s.", "r²SCAN single point, 3 runs (32 atoms, spin-polarised, light settings): from 9 s to 12 s (both of those: 54 k-points) on 16 vCPUs (AMD EPYC), summing to 31 s.", "r²SCAN relaxation (16 atoms, 256 k-points, 4 steps): 7 s on 16 vCPUs (AMD EPYC).", "r²SCAN single point with band energies, 2 runs (16 atoms, 256 k-points): 9 s (bands at 55 k-points) and 13 s (bands at 15 k-points) on 4 vCPUs (AMD EPYC).", "r²SCAN single point with band energies (16 atoms, 256 k-points, bands at 177 k-points): 10 s on 16 vCPUs (AMD EPYC).", "Together these used 21 vCPU-minutes."]}}